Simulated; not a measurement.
{"property": "core-level binding energies and their shifts (XPS)", "surface": "bare TiN(100)", "species": "WF6 (tungsten hexafluoride), adsorbed whole. Its W is bonded to 1 N of the surface; 4 of its F are each bonded to 1 Ti of the surface.", "structure_from": "r²SCAN+rVV10 in our DFT code relaxed it, after a search with a learned potential. It's the lowest structure found in which the adsorbate stays whole, and its reactions, which may lead lower, weren't searched for. In that functional it lies at -3.66 eV from the clean slab and the free adsorbate.", "series": ["Core levels after adsorption of compounds of W on bare TiN(100), changing the ligands", "Core levels after adsorption of the compounds MF6 on bare TiN(100), changing the central atom M", "Core levels after adsorption of WF6 on the bare (100) faces of cubic nitrides and carbides, changing the compound", "Core levels after adsorption of WF6 on the metals, nitrides and oxides that meet in selective deposition, changing the surface"], "slab": "The slab was cut from the bulk crystal, with 4 atomic layers. The lowest 2 are held at the bulk's places. Here its cell has 52 Ti, 52 N, W and 6 F in all, on 1.16 nm², which makes 0.86 of the added species per nm².", "definition": "A binding energy is the energy that takes one electron out of that atom's core shell, with the other electrons relaxed and the nuclei held, as in the main line of an X-ray photoelectron spectrum (XPS). It counts from the Fermi level. For a shift from a gas, the clean face's work function is added. A shift is this line less the other, so that a positive one is a higher binding energy. Its initial-state part is the change in the depth of the shell's Kohn–Sham level without a hole, and its final-state part is the rest, which is negative where the hole is better screened. Satellites, multiplets and vibrations are left out.", "method": "Plane-wave PAW DFT in VASP 6.6.1, in r²SCAN, RPBE and PBEsol, all on that one structure, with a cutoff of 450 eV, real-space projectors, Gaussian smearing of 0.15 eV, a Γ-centred 3×3 mesh, and the Coulomb kernel cut off across the vacuum. The PAW files are Ti_sv, N_GW, W_sv_GW and F. Each energy is the difference of two self-consistent total energies, with and without the hole (ΔSCF). The hole is spherical and has no spin, and the rest of the core is frozen. The runs have no spin. The electron goes to the Fermi level. Our own classical correction, for a charge and its mirror image with the calculated dipole, takes out the repulsion of the hole's periodic images. Charges are Bader's, from critic2, and count the hole's own. They're only a rough guide to a shift, since a hole makes its atom's basin swell, and the border between two atoms of one element moves easily. So a species' gain of Bader electrons overstates what the hole draws from the slab, most of all where its atom is bonded to the surface. A bond here is a distance within about 0.4 Å of the sum of two covalent radii.", "scale": "The calculation gives only differences, so each functional is made to match one measured line of each element, which no shift depends on: W 4f7/2 at 31.4 eV from the Fermi level in tungsten (as given by the X-Ray Data Booklet); F 1s at 694.31 eV in HF gas (as given by Beach, 1985); Ti 2p3/2 at 453.8 eV from the Fermi level in titanium (as given by the X-Ray Data Booklet); N 1s at 405.52 eV in NH3 gas (as given by Jana and Herbert, 2023).", "known_errors": "Our lab check was on faces of metals, clean and with atoms or small molecules. r²SCAN missed 19 measured shifts of the substrate's own top atoms by 0.07 eV on average, or 20% of their mean size (RPBE by 0.06 eV and PBEsol by 0.06 eV), and by 0.1 at most, and had the right sign in 15 of the 15 of 0.2 eV or more. It missed 34 binding energies by 0.20 eV on average, or 0.05% (RPBE by 0.26 eV and PBEsol by 0.27 eV), and by 0.7 at most. In a change of those from one species or surface to another it missed by 0.29 eV, or 23% of the changes' mean size. That met our own marks. It had no case like this one, with such a species on this sort of substrate, so these values' errors may be larger. A transition metal's own line in a compound is less sure: r²SCAN missed 6 measured shifts of Ti, Cr, Fe and Co between gases by 0.45 eV on average, or 18% (HSE06 by 0.30 eV). The scale of W and Ti is set in a metallic crystal, and carries over to other materials less well. On such scales r²SCAN's binding energies of gases were off from measurements by -0.1 to +0.1 eV for Sn, -1.2 to -0.3 eV for Ti, -1.1 to -0.3 eV for Cr, +0.3 to +0.4 eV for Fe and +0.2 to +0.9 eV for Co (at most 0.3%), and no other element was tested. A distance between such a line and another element's has that error too, and shifts between like compounds should be surer. On the molecules by which we chose the PAW files, r²SCAN's shifts differed on average from those of all-electron PySCF, whose whole core relaxes, by 0.07 eV for W (1%; 4 molecules; 0.03 eV in the final-state part alone), 0.03 eV for F (3%; 8 molecules; 0.01 eV in the final-state part alone), 0.09 eV for Ti (3%; 3 molecules; 0.10 eV in the final-state part alone) and 0.04 eV for N (1%; 8 molecules; 0.02 eV in the final-state part alone). In tests on Al, Cu or Ru, a line moved by 0.02 eV on average and 0.07 at most with the holes twice as far apart, at the same coverage (6 holes, in PBEsol); by 0.01 eV on average and 0.02 at most with a finer k-mesh (6 holes, in PBEsol); by 0.04 eV on average and 0.14 at most with a cutoff of 600 eV and exact projectors (6 holes, in r²SCAN). At the top of a tall species the holes' distance moved one by 0.11 eV. No thicker slab of a metal was tested. No shift of a surface species from a free molecule was checked against measurements, and such a one also has the error of the face's vacuum level. The lines are for this coverage, and include the field of the species in the other cells. In three PBEsol tests outside metals, a quarter of the coverage moved a line by 0.14 to 0.37 eV, or 14 to 27% of the species' change to the vacuum level. A line also depends on its structure: bonds 0.02 Å shorter moved one molecule's Hf 4f by 0.22 eV.", "substrate": {"about": "Its own lines are of a hole in a supercell of 128 atoms of the bulk crystal, at the slab's calculated lattice. The scales' crystals have lattices of their own, so even a pure metal's line can differ a little from the one that sets its scale.", "binding_energy_eV": {"Ti 2p3/2": {"r²SCAN": 454.73, "RPBE": 454.75, "PBEsol": 454.76}, "N 1s": {"r²SCAN": 397.22, "RPBE": 397.22, "PBEsol": 397.43}}, "clean_face's_work_function_eV": {"r²SCAN": 2.71, "RPBE": 2.63, "PBEsol": 2.91}, "work_function_with_the_species_in_r²SCAN_eV": 4.81}, "lines": [{"line": "W 4f7/2", "atom": "W1", "which_is": "W in WF6, bonded to 6 F, and to N of the surface", "atoms_like_it_with_itself": 1, "bond_lengths_ang": {"F": [1.89, 1.9, 2.02, 2.03, 2.07, 2.07], "surface N": [2.06]}, "height_over_the_clean_face's_outermost_heavy_atom_ang": 2.1, "binding_energy_eV": {"r²SCAN": 33.74, "RPBE": 33.7, "PBEsol": 33.69}, "shifts": [{"from": "free WF6's W bonded to 6 F", "eV": {"r²SCAN": -9.42, "RPBE": -8.85, "PBEsol": -8.58}, "initial-state_part_in_r²SCAN_eV": -4.95, "final-state_part_in_r²SCAN_eV": -4.47}], "in_r²SCAN": {"bader_charge_without_and_with_the_hole_e": [2.68, 2.31], "species'_gain_of_bader_electrons_with_the_hole": 1.18, "correction_for_the_hole's_images_already_included_eV": 0.0}}, {"line": "F 1s", "atom": "F2", "which_is": "F in WF6, bonded to W, and to Ti of the surface", "atoms_like_it_with_itself": 4, "bond_lengths_ang": {"W": [2.03], "surface Ti": [2.07]}, "height_over_the_clean_face's_outermost_heavy_atom_ang": 2.0, "binding_energy_eV": {"r²SCAN": 684.76, "RPBE": 684.72, "PBEsol": 684.83}, "shifts": [{"from": "free WF6's F bonded to W", "eV": {"r²SCAN": -5.93, "RPBE": -5.79, "PBEsol": -5.6}, "initial-state_part_in_r²SCAN_eV": -3.28, "final-state_part_in_r²SCAN_eV": -2.65}], "in_r²SCAN": {"bader_charge_without_and_with_the_hole_e": [-0.69, -0.03], "species'_gain_of_bader_electrons_with_the_hole": 0.63, "range_of_the_like_atoms'_initial-state_shifts_from_this_one_eV": [-0.03, 0.06], "correction_for_the_hole's_images_already_included_eV": -0.01}}, {"line": "F 1s", "atom": "F3", "which_is": "F in WF6, bonded to W", "atoms_like_it_with_itself": 2, "bond_lengths_ang": {"W": [1.89]}, "height_over_the_clean_face's_outermost_heavy_atom_ang": 3.9, "binding_energy_eV": {"r²SCAN": 683.6, "RPBE": 683.72, "PBEsol": 683.78}, "shifts": [{"from": "free WF6's F bonded to W", "eV": {"r²SCAN": -7.08, "RPBE": -6.79, "PBEsol": -6.66}, "initial-state_part_in_r²SCAN_eV": -4.43, "final-state_part_in_r²SCAN_eV": -2.65}], "in_r²SCAN": {"bader_charge_without_and_with_the_hole_e": [-0.62, 0.02], "species'_gain_of_bader_electrons_with_the_hole": 0.86, "range_of_the_like_atoms'_initial-state_shifts_from_this_one_eV": [0.0, 0.2], "correction_for_the_hole's_images_already_included_eV": -0.12}}, {"line": "Ti 2p3/2", "atom": "Ti4", "which_is": "surface Ti bonded to 5 N, and to F of the species", "atoms_like_it_with_itself": 2, "bond_lengths_ang": {"N": [2.08, 2.13, 2.13, 2.15, 2.18], "species F": [2.07]}, "height_over_the_clean_face's_outermost_heavy_atom_ang": 0.0, "binding_energy_eV": {"r²SCAN": 454.85, "RPBE": 454.84, "PBEsol": 454.84}, "shifts": [{"from": "the substrate's own line", "eV": {"r²SCAN": 0.13, "RPBE": 0.09, "PBEsol": 0.09}, "initial-state_part_in_r²SCAN_eV": 0.1, "final-state_part_in_r²SCAN_eV": 0.03}], "in_r²SCAN": {"bader_charge_without_and_with_the_hole_e": [1.84, 1.48], "correction_for_the_hole's_images_already_included_eV": 0.0}}, {"line": "Ti 2p3/2", "atom": "Ti5", "which_is": "surface Ti bonded to 5 N, and to F of the species", "atoms_like_it_with_itself": 2, "bond_lengths_ang": {"N": [2.03, 2.09, 2.12, 2.14, 2.24], "species F": [2.03]}, "height_over_the_clean_face's_outermost_heavy_atom_ang": 0.0, "binding_energy_eV": {"r²SCAN": 455.09, "RPBE": 455.06, "PBEsol": 455.06}, "shifts": [{"from": "the substrate's own line", "eV": {"r²SCAN": 0.37, "RPBE": 0.31, "PBEsol": 0.3}, "initial-state_part_in_r²SCAN_eV": 0.48, "final-state_part_in_r²SCAN_eV": -0.11}], "in_r²SCAN": {"bader_charge_without_and_with_the_hole_e": [1.93, 1.55], "correction_for_the_hole's_images_already_included_eV": 0.0}}, {"line": "N 1s", "atom": "N6", "which_is": "surface N bonded to 5 Ti, and to W of the species", "atoms_like_it_with_itself": 1, "bond_lengths_ang": {"Ti": [2.05, 2.15, 2.15, 2.23, 2.24], "species W": [2.06]}, "height_over_the_clean_face's_outermost_heavy_atom_ang": 0.0, "binding_energy_eV": {"r²SCAN": 397.49, "RPBE": 397.51, "PBEsol": 397.72}, "shifts": [{"from": "the substrate's own line", "eV": {"r²SCAN": 0.27, "RPBE": 0.29, "PBEsol": 0.29}, "initial-state_part_in_r²SCAN_eV": 0.25, "final-state_part_in_r²SCAN_eV": 0.02}], "in_r²SCAN": {"bader_charge_without_and_with_the_hole_e": [-1.75, -1.47], "correction_for_the_hole's_images_already_included_eV": 0.0}}], "agreement_of_the_functionals": {"shifts_whose_sign_they_agree_on": 5, "shifts_whose_sign_they_disagree_on": 0, "other_shifts_within_0.1_eV_of_zero_in_one_or_more": 1, "their_mean_span": "0.28 eV, or 7% of the shifts' mean size"}, "clean_face's_top_atoms'_binding_energies_in_r²SCAN_eV": ["N bonded to 5 Ti, 0.0 Å deep: 396.83", "Ti bonded to 5 N, 0.2 Å deep: 454.80", "N bonded to 6 Ti, 2.2 Å deep: 397.44", "Ti bonded to 6 N, 2.2 Å deep: 454.55"], "structure": {"about": "In Å, with z along the outward normal. The atoms with lines are numbered, and the rest of the species and the slab's nearest atoms follow.", "cell_ang": [[10.77, 0.0, 0.0], [0.0, 10.77, 0.0], [0.0, 0.0, 21.0]], "atoms": ["W1 0.00 0.00 0.00", "F2 1.97 -0.47 -0.06", "F3 -0.22 -0.40 1.84", "Ti4 1.90 0.08 -2.05", "Ti5 0.18 -2.48 -2.09", "N6 -0.22 -0.28 -2.02", "F -1.18 1.64 -0.08", "F -1.96 -0.66 -0.10", "F 0.12 -2.06 -0.10", "F 0.99 1.49 0.64", "N 0.59 -4.47 -2.07", "Ti -2.40 -0.75 -2.08", "Ti -0.22 -0.30 -4.07", "Ti -0.68 1.82 -2.08", "N 3.93 0.51 -2.09", "N 0.17 -2.39 -4.18", "N -1.91 -2.82 -2.11", "N 1.83 0.09 -4.18", "N 2.27 -2.02 -2.17", "N 1.44 2.20 -2.12", "N -2.77 1.35 -2.16", "Ti 0.58 -4.45 -4.23", "Ti -1.49 -4.89 -2.22", "Ti 2.67 -4.05 -2.22", "Ti 4.34 -1.58 -2.23", "Ti 3.87 0.51 -4.22", "Ti 3.48 2.59 -2.21", "Ti -1.89 -2.78 -4.22", "N -1.09 3.85 -2.09", "Ti 2.22 -1.97 -4.23", "N -0.66 1.75 -4.19", "Ti 1.40 2.14 -4.21", "N -2.31 -0.73 -4.17", "N -4.39 -1.15 -2.07"]}, "run_times": ["the ground state of a slab in VASP, in PBEsol and then RPBE and then r²SCAN (111 atoms): 3,633 s on 16 vCPUs (AMD EPYC).", "a core hole of a slab in VASP, in PBEsol and then RPBE and then r²SCAN, 6 runs (111 atoms): 2,452 to 6,106 s each on 16 vCPUs (AMD EPYC, Intel Xeon)."]}